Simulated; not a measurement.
{"formula": "MnCoIrGa", "space_group": "F-43m", "property": "magnetocrystalline anisotropy and orbital moments", "method": {"name": "r²SCAN with spin–orbit coupling, in the projected form, by second variation, summed by tetrahedra", "program": "dft", "known_error": "On 20 ferromagnetic metals in our tests, given their measured structures and orders, it had the measured easy direction for 16 and the anisotropy constant within a factor of two for 10, but another order can reverse its sign. r²SCAN has no unique form for spins that can tilt. On 60 random magnets with small cells, in the DFT code but with smearing, older PAW data and coarser k-meshes, the spin–orbit part in its multicollinear form, which we trust less, differed from the projected form's by a median of 21%, and had the other sign for 6. In the projected form, second variation came within 10% of self-consistent runs for 56 of the 58 of those that had both."}, "notes": ["With so heavy an element, second variation can be a third off a self-consistent result.", "The anisotropy is for 0 K, and includes the dipolar energy. We haven't tested the orbital moments against measurements.", "The remaining notes are on the crystal's structure and ground state.", "r²SCAN can give a metal moments that are too large, or that the real one lacks, and can choose the wrong order."], "caution": "The crystal's structure or ground state is in some doubt; see the notes after the results.", "structure": {"cell": {"a": 5.945}, "sites": [["Mn", "4a", 0, 0, 0], ["Co", "4c", 0.25, 0.25, 0.25], ["Ir", "4d", 0.75, 0.75, 0.75], ["Ga", "4b", 0.5, 0.5, 0.5]], "relaxed_in": "r²SCAN", "starting_structure": "a calculated one from the Open Quantum Materials Database"}, "values": {"anisotropy_constant_MJ_per_m3": -0.094, "anisotropy_energy_meV_per_magnetic_atom": -0.015, "easy_plane_at_right_angles_to": "[1 −1 1]", "direction_is_clear_of_the_k_point_error": false, "orbital_moments_μB": {"spins along [1 −1 1]": {"Mn": 0.038, "Co": 0.025, "Ir": -0.004, "Ga": -0.007}, "spins along [110]": {"Mn": 0.045, "Co": 0.017, "Ir": 0.0, "Ga": -0.003}}}, "ground_state": {"method": "r²SCAN", "program": "dft", "energy_above_hull_meV_per_atom": 0, "magnetic_order": "antiferromagnetic"}, "notes_on_the_results": {"notes": ["In the calculated order, spins are opposed in 1/4 of the Co–Mn pairs at 2.57 Å. The real crystal's pattern can be another.", "Spin–orbit coupling is added to the collinear state by second variation. In r²SCAN the spin moments within atomic spheres are Mn ±3.57, Co ±1.53, Ir ±0.11 μB. The magnetic atoms are taken to be those of Mn and Co.", "The spins come out lying in the plane at right angles to [1 −1 1]. Along [1 −1 1] they cost 0.0154 meV per magnetic atom more, so K = −0.094 MJ/m³, to within about 0.186 from the k-points and how they are summed. K is too near its error, so which direction is easier isn't settled. The order has less symmetry than the crystal, and this is for the domain whose spins are reversed by the shortest step along [101] and kept by that along [011].", "In meV per magnetic atom, the energy along [110] less that along [1 −1 1] is made of +0.147 from spin–orbit coupling in second variation with smearing, −0.061 from removing the smearing and −0.101 from the dipolar fields between the atoms (without a sample's shape). Half the change in each element's spin–orbit energy is Mn −0.011, Co −0.034, Ir +0.232, Ga +0.018. That splits what two elements cause together equally between them, and would add up to the first part if second order were exact. Here the shares add up to +0.206, which is far from it, so they are at best a rough guide to which element causes the anisotropy.", "Orbital moments are means over a site's atoms, projected on orthogonalised (Löwdin) atomic orbitals, in second variation, and positive where parallel to the atom's spin.", "The dipolar part is summed over the spin density of the run without spin–orbit coupling. It leaves out each atom's field on itself, taking an atom to be all the points that lie nearest to it.", "In its projected form, r²SCAN sees the spin density only along the direction that is being tested, so a tilt of the spins away from that direction has no exchange field.", "The finest k-mesh has 10,584 points. The directions' energies are summed on it by tetrahedra, which have no smearing but converge more slowly with the k-mesh. The density, the spin and orbital moments and the elements' shares have a Gaussian smearing of 0.1 eV. The PAW data and the cutoff, of 627 eV, are the defaults of the DFT code.", "The remaining notes are on the crystal's structure and ground state.", "In its magnetic order, a distortion strains the crystal by up to 0.5% and shifts atoms by up to 0.03 Å, which is averaged out in the structure that is given."]}, "run_times": {"this_property": ["r²SCAN single point (8 atoms, 392 k-points, spin-polarised): 33 s on 4 vCPUs (Intel Xeon).", "NumPy and SciPy, dipolar sum over the spin density: 4 s on 4 vCPUs (Intel Xeon).", "r²SCAN single point with force-theorem magnetic anisotropy, continued from the converged state, 3 runs (8 atoms, 392 k-points, spin-polarised): from 57 s to 9.1 min (10,584-point k-mesh for the non-self-consistent bands) on 4 vCPUs (Intel Xeon), summing to 14 min.", "Together these used 59 vCPU-minutes."]}}